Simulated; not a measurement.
{"formula": "CsNaGeF6", "space_group": "Pbcm", "property": "infrared spectrum", "method": {"name": "r²SCAN, from the harmonic vibrations at Γ and the Born charges", "program": "dft", "known_error": "In our tests of r²SCAN on 200 measured infrared and Raman lines of 41 crystals, half of the frequencies were within 1.6% and nine in ten within 7%, soft ones worst, but no intensity was compared with a measurement."}, "notes": ["By symmetry, the optical modes are 16Ag + 17B1g + 11B2g + 10B3g, seen in Raman spectra alone; 10B1u + 16B2u + 15B3u, seen in infrared spectra alone; and 10Au, seen in neither.", "Only a few kinds of bond are examined in naming a mode's motion, so it may also stretch others.", "The lines are at their harmonic, transverse frequencies. Stability away from Γ wasn't calculated. Intensities are areas, averaged over directions and for a mole of the formula as it's written. A relative one has the largest as 100, and is null where symmetry forbids the line. Brackets give the direction of the field that is absorbed. Only the main shares of the kinetic energy are given.", "The remaining notes are on the crystal's structure and ground state.", "The gap of a halide in r²SCAN is typically 25 to 35% too narrow, by our tests."], "caution": "Some of these results are doubtful; see the notes after them.", "values": {"infrared_active_lines": 41, "strongest_line_cm-1": 603, "its_intensity_km_per_mol": 287, "total_intensity_km_per_mol": 1657, "highest_polar_longitudinal_frequency_cm-1": 648, "lines": [{"frequency_cm-1": 29, "symmetry": "B3g", "relative_intensity": null, "raman_active": true, "kinetic_energy": "Cs 61%, F 39%"}, {"frequency_cm-1": 30, "symmetry": "B2g", "relative_intensity": null, "raman_active": true, "kinetic_energy": "Cs 74%, F 24%"}, {"frequency_cm-1": 32, "symmetry": "B1u (∥ c)", "relative_intensity": 0, "raman_active": false, "kinetic_energy": "Cs 84%, F 16%"}, {"frequency_cm-1": 40, "symmetry": "B2u (∥ b)", "relative_intensity": 3, "raman_active": false, "kinetic_energy": "F 50%, Ge 26%, Cs 17%", "motion": "shifts GeF₆ groups"}, {"frequency_cm-1": 41, "symmetry": "Au", "relative_intensity": null, "raman_active": false, "kinetic_energy": "Cs 67%, F 23%"}, {"frequency_cm-1": 42, "symmetry": "B2g", "relative_intensity": null, "raman_active": true, "kinetic_energy": "F 62%, Cs 38%", "motion": "turns GeF₆ groups"}, {"frequency_cm-1": 47, "symmetry": "B3g", "relative_intensity": null, "raman_active": true, "kinetic_energy": "F 93%", "motion": "turns GeF₆ groups"}, {"frequency_cm-1": 50, "symmetry": "Ag", "relative_intensity": null, "raman_active": true, "kinetic_energy": "Cs 66%, F 19%"}, {"frequency_cm-1": 54, "symmetry": "B2g", "relative_intensity": null, "raman_active": true, "kinetic_energy": "Cs 51%, F 42%"}, {"frequency_cm-1": 56, "symmetry": "B1g", "relative_intensity": null, "raman_active": true, "kinetic_energy": "Cs 70%, F 18%"}, {"frequency_cm-1": 59, "symmetry": "Ag", "relative_intensity": null, "raman_active": true, "kinetic_energy": "F 44%, Cs 29%, Ge 21%", "motion": "shifts GeF₆ groups"}, {"frequency_cm-1": 63, "symmetry": "B2u (∥ b)", "relative_intensity": 6, "raman_active": false, "kinetic_energy": "Cs 48%, F 32%, Ge 16%"}, {"frequency_cm-1": 65, "symmetry": "B1g", "relative_intensity": null, "raman_active": true, "kinetic_energy": "Cs 70%, F 24%"}, {"frequency_cm-1": 66, "symmetry": "Au", "relative_intensity": null, "raman_active": false, "kinetic_energy": "F 88%", "motion": "turns GeF₆ groups"}, {"frequency_cm-1": 69, "symmetry": "Au", "relative_intensity": null, "raman_active": false, "kinetic_energy": "F 47%, Cs 26%, Ge 19%"}, {"frequency_cm-1": 71, "symmetry": "B1u (∥ c)", "relative_intensity": 2, "raman_active": false, "kinetic_energy": "F 72%, Cs 22%", "motion": "turns GeF₆ groups"}, {"frequency_cm-1": 73, "symmetry": "B1g", "relative_intensity": null, "raman_active": true, "kinetic_energy": "F 39%, Cs 29%, Ge 27%", "motion": "shifts GeF₆ groups"}, {"frequency_cm-1": 74, "symmetry": "B3u (∥ a)", "relative_intensity": 10, "raman_active": false, "kinetic_energy": "Cs 59%, F 26%"}, {"frequency_cm-1": 77, "symmetry": "B2g", "relative_intensity": null, "raman_active": true, "kinetic_energy": "F 44%, Ge 33%", "motion": "shifts GeF₆ groups"}, {"frequency_cm-1": 80, "symmetry": "B1u (∥ c)", "relative_intensity": 3, "raman_active": false, "kinetic_energy": "F 51%, Cs 38%"}, {"frequency_cm-1": 81, "symmetry": "Au", "relative_intensity": null, "raman_active": false, "kinetic_energy": "F 93%", "motion": "turns GeF₆ groups"}, {"frequency_cm-1": 82, "symmetry": "Ag", "relative_intensity": null, "raman_active": true, "kinetic_energy": "F 53%, Ge 38%", "motion": "shifts GeF₆ groups"}, {"frequency_cm-1": 82, "symmetry": "B3g", "relative_intensity": null, "raman_active": true, "kinetic_energy": "F 66%, Cs 32%", "motion": "turns GeF₆ groups"}, {"frequency_cm-1": 84, "symmetry": "B1g", "relative_intensity": null, "raman_active": true, "kinetic_energy": "F 62%, Ge 32%", "motion": "shifts GeF₆ groups"}, {"frequency_cm-1": 92, "symmetry": "B2u (∥ b)", "relative_intensity": 0, "raman_active": false, "kinetic_energy": "Cs 91%"}, {"frequency_cm-1": 93, "symmetry": "B3g", "relative_intensity": null, "raman_active": true, "kinetic_energy": "F 46%, Ge 42%", "motion": "shifts GeF₆ groups"}, {"frequency_cm-1": 98, "symmetry": "B1u (∥ c)", "relative_intensity": 0, "raman_active": false, "kinetic_energy": "F 80%, Cs 16%", "motion": "turns GeF₆ groups"}, {"frequency_cm-1": 98, "symmetry": "B3u (∥ a)", "relative_intensity": 0, "raman_active": false, "kinetic_energy": "F 62%, Ge 35%", "motion": "shifts GeF₆ groups"}, {"frequency_cm-1": 101, "symmetry": "B2g", "relative_intensity": null, "raman_active": true, "kinetic_energy": "F 77%, Cs 23%", "motion": "turns GeF₆ groups"}, {"frequency_cm-1": 109, "symmetry": "B3u (∥ a)", "relative_intensity": 0, "raman_active": false, "kinetic_energy": "F 85%", "motion": "turns GeF₆ groups"}, {"frequency_cm-1": 117, "symmetry": "B2u (∥ b)", "relative_intensity": 2, "raman_active": false, "kinetic_energy": "F 94%", "motion": "turns GeF₆ groups"}, {"frequency_cm-1": 118, "symmetry": "Ag", "relative_intensity": null, "raman_active": true, "kinetic_energy": "F 92%", "motion": "turns GeF₆ groups"}, {"frequency_cm-1": 122, "symmetry": "B1g", "relative_intensity": null, "raman_active": true, "kinetic_energy": "F 66%, Cs 28%", "motion": "turns GeF₆ groups"}, {"frequency_cm-1": 163, "symmetry": "B3g", "relative_intensity": null, "raman_active": true, "kinetic_energy": "Na 83%, F 16%"}, {"frequency_cm-1": 163, "symmetry": "B2g", "relative_intensity": null, "raman_active": true, "kinetic_energy": "Na 83%, F 15%"}, {"frequency_cm-1": 165, "symmetry": "B1u (∥ c)", "relative_intensity": 38, "raman_active": false, "kinetic_energy": "Na 86%"}, {"frequency_cm-1": 166, "symmetry": "Au", "relative_intensity": null, "raman_active": false, "kinetic_energy": "Na 85%"}, {"frequency_cm-1": 181, "symmetry": "Ag", "relative_intensity": null, "raman_active": true, "kinetic_energy": "F 63%, Na 37%", "motion": "bends GeF₆ groups"}, {"frequency_cm-1": 185, "symmetry": "B1g", "relative_intensity": null, "raman_active": true, "kinetic_energy": "F 65%, Na 34%", "motion": "bends GeF₆ groups"}, {"frequency_cm-1": 195, "symmetry": "B3u (∥ a)", "relative_intensity": 2, "raman_active": false, "kinetic_energy": "F 62%, Na 38%", "motion": "bends GeF₆ groups"}, {"frequency_cm-1": 195, "symmetry": "B2u (∥ b)", "relative_intensity": 4, "raman_active": false, "kinetic_energy": "F 66%, Na 33%", "motion": "bends GeF₆ groups"}, {"frequency_cm-1": 198, "symmetry": "B1g", "relative_intensity": null, "raman_active": true, "kinetic_energy": "F 69%, Na 31%", "motion": "bends GeF₆ groups"}, {"frequency_cm-1": 204, "symmetry": "B3u (∥ a)", "relative_intensity": 7, "raman_active": false, "kinetic_energy": "F 71%, Na 27%", "motion": "bends GeF₆ groups"}, {"frequency_cm-1": 209, "symmetry": "Ag", "relative_intensity": null, "raman_active": true, "kinetic_energy": "F 69%, Na 31%", "motion": "bends GeF₆ groups"}, {"frequency_cm-1": 210, "symmetry": "B2u (∥ b)", "relative_intensity": 0, "raman_active": false, "kinetic_energy": "F 84%, Na 16%", "motion": "bends GeF₆ groups"}, {"frequency_cm-1": 218, "symmetry": "B1u (∥ c)", "relative_intensity": 0, "raman_active": false, "kinetic_energy": "F 99%", "motion": "bends GeF₆ groups"}, {"frequency_cm-1": 219, "symmetry": "B2g", "relative_intensity": null, "raman_active": true, "kinetic_energy": "F 99%", "motion": "bends GeF₆ groups"}, {"frequency_cm-1": 219, "symmetry": "B3g", "relative_intensity": null, "raman_active": true, "kinetic_energy": "F 100%", "motion": "bends GeF₆ groups"}, {"frequency_cm-1": 220, "symmetry": "Au", "relative_intensity": null, "raman_active": false, "kinetic_energy": "F 99%", "motion": "bends GeF₆ groups"}, {"frequency_cm-1": 220, "symmetry": "B3u (∥ a)", "relative_intensity": 5, "raman_active": false, "kinetic_energy": "F 52%, Na 44%"}, {"frequency_cm-1": 227, "symmetry": "B2u (∥ b)", "relative_intensity": 18, "raman_active": false, "kinetic_energy": "Na 75%, F 25%"}, {"frequency_cm-1": 227, "symmetry": "B1g", "relative_intensity": null, "raman_active": true, "kinetic_energy": "Na 52%, F 46%"}, {"frequency_cm-1": 228, "symmetry": "Ag", "relative_intensity": null, "raman_active": true, "kinetic_energy": "Na 58%, F 41%"}, {"frequency_cm-1": 244, "symmetry": "B2u (∥ b)", "relative_intensity": 3, "raman_active": false, "kinetic_energy": "F 51%, Na 42%"}, {"frequency_cm-1": 250, "symmetry": "Ag", "relative_intensity": null, "raman_active": true, "kinetic_energy": "F 55%, Na 41%"}, {"frequency_cm-1": 261, "symmetry": "B3u (∥ a)", "relative_intensity": 15, "raman_active": false, "kinetic_energy": "Na 62%, F 35%"}, {"frequency_cm-1": 267, "symmetry": "B1g", "relative_intensity": null, "raman_active": true, "kinetic_energy": "Na 57%, F 41%"}, {"frequency_cm-1": 305, "symmetry": "B1u (∥ c)", "relative_intensity": 0, "raman_active": false, "kinetic_energy": "F 100%", "motion": "bends GeF₆ groups"}, {"frequency_cm-1": 306, "symmetry": "Au", "relative_intensity": null, "raman_active": false, "kinetic_energy": "F 100%", "motion": "bends GeF₆ groups"}, {"frequency_cm-1": 306, "symmetry": "B2g", "relative_intensity": null, "raman_active": true, "kinetic_energy": "F 98%", "motion": "bends GeF₆ groups"}, {"frequency_cm-1": 308, "symmetry": "B1u (∥ c)", "relative_intensity": 0, "raman_active": false, "kinetic_energy": "F 99%", "motion": "bends GeF₆ groups"}, {"frequency_cm-1": 313, "symmetry": "B3g", "relative_intensity": null, "raman_active": true, "kinetic_energy": "F 100%", "motion": "bends GeF₆ groups"}, {"frequency_cm-1": 317, "symmetry": "B2g", "relative_intensity": null, "raman_active": true, "kinetic_energy": "F 99%", "motion": "bends GeF₆ groups"}, {"frequency_cm-1": 319, "symmetry": "B3g", "relative_intensity": null, "raman_active": true, "kinetic_energy": "F 100%", "motion": "bends GeF₆ groups"}, {"frequency_cm-1": 319, "symmetry": "Au", "relative_intensity": null, "raman_active": false, "kinetic_energy": "F 96%", "motion": "bends GeF₆ groups"}, {"frequency_cm-1": 329, "symmetry": "B2u (∥ b)", "relative_intensity": 38, "raman_active": false, "kinetic_energy": "F 70%, Ge 30%", "motion": "bends GeF₆ groups"}, {"frequency_cm-1": 331, "symmetry": "B1g", "relative_intensity": null, "raman_active": true, "kinetic_energy": "F 89%", "motion": "bends GeF₆ groups"}, {"frequency_cm-1": 331, "symmetry": "B1u (∥ c)", "relative_intensity": 42, "raman_active": false, "kinetic_energy": "F 62%, Ge 36%", "motion": "bends GeF₆ groups"}, {"frequency_cm-1": 335, "symmetry": "B3u (∥ a)", "relative_intensity": 10, "raman_active": false, "kinetic_energy": "F 83%", "motion": "bends GeF₆ groups"}, {"frequency_cm-1": 335, "symmetry": "Ag", "relative_intensity": null, "raman_active": true, "kinetic_energy": "F 86%", "motion": "bends GeF₆ groups"}, {"frequency_cm-1": 338, "symmetry": "B2u (∥ b)", "relative_intensity": 5, "raman_active": false, "kinetic_energy": "F 84%", "motion": "bends GeF₆ groups"}, {"frequency_cm-1": 339, "symmetry": "B1g", "relative_intensity": null, "raman_active": true, "kinetic_energy": "F 68%, Ge 29%", "motion": "bends GeF₆ groups"}, {"frequency_cm-1": 340, "symmetry": "Ag", "relative_intensity": null, "raman_active": true, "kinetic_energy": "F 69%, Ge 25%", "motion": "bends GeF₆ groups"}, {"frequency_cm-1": 341, "symmetry": "Au", "relative_intensity": null, "raman_active": false, "kinetic_energy": "F 68%, Ge 29%", "motion": "bends GeF₆ groups"}, {"frequency_cm-1": 347, "symmetry": "B3u (∥ a)", "relative_intensity": 36, "raman_active": false, "kinetic_energy": "F 78%, Ge 21%", "motion": "bends GeF₆ groups"}, {"frequency_cm-1": 350, "symmetry": "B2g", "relative_intensity": null, "raman_active": true, "kinetic_energy": "F 68%, Ge 28%", "motion": "bends GeF₆ groups"}, {"frequency_cm-1": 350, "symmetry": "B2u (∥ b)", "relative_intensity": 1, "raman_active": false, "kinetic_energy": "F 61%, Ge 35%", "motion": "bends GeF₆ groups"}, {"frequency_cm-1": 359, "symmetry": "B1g", "relative_intensity": null, "raman_active": true, "kinetic_energy": "F 69%, Ge 30%", "motion": "bends GeF₆ groups"}, {"frequency_cm-1": 364, "symmetry": "Ag", "relative_intensity": null, "raman_active": true, "kinetic_energy": "F 63%, Ge 32%", "motion": "bends GeF₆ groups"}, {"frequency_cm-1": 365, "symmetry": "B3u (∥ a)", "relative_intensity": 5, "raman_active": false, "kinetic_energy": "F 71%, Ge 23%", "motion": "bends GeF₆ groups"}, {"frequency_cm-1": 368, "symmetry": "B3g", "relative_intensity": null, "raman_active": true, "kinetic_energy": "F 72%, Ge 23%", "motion": "bends GeF₆ groups"}, {"frequency_cm-1": 474, "symmetry": "Ag", "relative_intensity": null, "raman_active": true, "kinetic_energy": "F 99%", "motion": "stretches Ge–F antisymmetrically"}, {"frequency_cm-1": 475, "symmetry": "B2u (∥ b)", "relative_intensity": 3, "raman_active": false, "kinetic_energy": "F 99%", "motion": "stretches Ge–F antisymmetrically"}, {"frequency_cm-1": 478, "symmetry": "B3u (∥ a)", "relative_intensity": 0, "raman_active": false, "kinetic_energy": "F 99%", "motion": "stretches Ge–F antisymmetrically"}, {"frequency_cm-1": 478, "symmetry": "B1g", "relative_intensity": null, "raman_active": true, "kinetic_energy": "F 100%", "motion": "stretches Ge–F antisymmetrically"}, {"frequency_cm-1": 479, "symmetry": "Ag", "relative_intensity": null, "raman_active": true, "kinetic_energy": "F 100%", "motion": "stretches Ge–F antisymmetrically"}, {"frequency_cm-1": 491, "symmetry": "B1g", "relative_intensity": null, "raman_active": true, "kinetic_energy": "F 98%", "motion": "stretches Ge–F antisymmetrically"}, {"frequency_cm-1": 506, "symmetry": "B3u (∥ a)", "relative_intensity": 2, "raman_active": false, "kinetic_energy": "F 99%", "motion": "stretches Ge–F antisymmetrically"}, {"frequency_cm-1": 512, "symmetry": "B2u (∥ b)", "relative_intensity": 0, "raman_active": false, "kinetic_energy": "F 98%", "motion": "stretches Ge–F antisymmetrically"}, {"frequency_cm-1": 575, "symmetry": "B2u (∥ b)", "relative_intensity": 85, "raman_active": false, "kinetic_energy": "F 74%, Ge 26%", "motion": "stretches Ge–F antisymmetrically"}, {"frequency_cm-1": 576, "symmetry": "Ag", "relative_intensity": null, "raman_active": true, "kinetic_energy": "F 74%, Ge 26%", "motion": "stretches Ge–F antisymmetrically"}, {"frequency_cm-1": 581, "symmetry": "B3u (∥ a)", "relative_intensity": 100, "raman_active": false, "kinetic_energy": "F 76%, Ge 24%", "motion": "stretches Ge–F antisymmetrically"}, {"frequency_cm-1": 582, "symmetry": "B1g", "relative_intensity": null, "raman_active": true, "kinetic_energy": "F 75%, Ge 25%", "motion": "stretches Ge–F antisymmetrically"}, {"frequency_cm-1": 587, "symmetry": "Ag", "relative_intensity": null, "raman_active": true, "kinetic_energy": "F 75%, Ge 25%", "motion": "stretches Ge–F antisymmetrically"}, {"frequency_cm-1": 589, "symmetry": "B2u (∥ b)", "relative_intensity": 20, "raman_active": false, "kinetic_energy": "F 76%, Ge 24%", "motion": "stretches Ge–F antisymmetrically"}, {"frequency_cm-1": 598, "symmetry": "B1g", "relative_intensity": null, "raman_active": true, "kinetic_energy": "F 73%, Ge 27%", "motion": "stretches Ge–F antisymmetrically"}, {"frequency_cm-1": 603, "symmetry": "B1u (∥ c)", "relative_intensity": 100, "raman_active": false, "kinetic_energy": "F 74%, Ge 26%", "motion": "stretches Ge–F antisymmetrically"}, {"frequency_cm-1": 606, "symmetry": "Au", "relative_intensity": null, "raman_active": false, "kinetic_energy": "F 73%, Ge 27%", "motion": "stretches Ge–F antisymmetrically"}, {"frequency_cm-1": 610, "symmetry": "B2g", "relative_intensity": null, "raman_active": true, "kinetic_energy": "F 71%, Ge 28%", "motion": "stretches Ge–F antisymmetrically"}, {"frequency_cm-1": 614, "symmetry": "B3u (∥ a)", "relative_intensity": 5, "raman_active": false, "kinetic_energy": "F 75%, Ge 25%", "motion": "stretches Ge–F antisymmetrically"}, {"frequency_cm-1": 618, "symmetry": "B3g", "relative_intensity": null, "raman_active": true, "kinetic_energy": "F 69%, Ge 31%", "motion": "stretches Ge–F antisymmetrically"}, {"frequency_cm-1": 619, "symmetry": "B2u (∥ b)", "relative_intensity": 1, "raman_active": false, "kinetic_energy": "F 98%", "motion": "stretches Ge–F symmetrically"}, {"frequency_cm-1": 621, "symmetry": "B1g", "relative_intensity": null, "raman_active": true, "kinetic_energy": "F 98%", "motion": "stretches Ge–F symmetrically"}, {"frequency_cm-1": 622, "symmetry": "Ag", "relative_intensity": null, "raman_active": true, "kinetic_energy": "F 98%", "motion": "stretches Ge–F"}, {"frequency_cm-1": 623, "symmetry": "B3u (∥ a)", "relative_intensity": 3, "raman_active": false, "kinetic_energy": "F 92%", "motion": "stretches Ge–F"}]}, "structure": {"cell": {"a": 6.487, "b": 10.817, "c": 8.219}, "sites": [["Cs", "4c", 0.1683, 0.25, 0], ["Na", "4d", 0.2973, 0.5696, 0.25], ["Ge", "4d", 0.2705, 0.9221, 0.25], ["F", "4d", -0.0036, 0.4704, 0.25], ["F", "4d", 0.1862, 0.7631, 0.25], ["F", "4d", 0.3538, 0.0824, 0.25], ["F", "4d", 0.4611, 0.3765, 0.25], ["F", "8e", 0.2681, 0.5768, 0.5313]], "relaxed_in": "r²SCAN", "starting_structure": "a calculated one from the Materials Cloud three-dimensional crystals database, as copied in the data set Massive Atomic Diversity"}, "ground_state": {"method": "r²SCAN", "program": "dft", "energy_above_hull_meV_per_atom": 1, "magnetic_order": "none"}, "notes_on_the_results": {"notes": ["The second strongest line, at 581 cm⁻¹, is 100% as strong as the strongest, so a small error could make them change places.", "The Born charges, as means over directions and each element's atoms, are 1.31 for Cs, 1.12 for Na, 3.46 for Ge and −0.98 for F. A line's dipole needn't follow from the mean Born charges, since their principal values run from −1.55 to −0.72 for F."]}, "run_times": {"this_property": ["r²SCAN DFPT Γ-point phonons, permittivity and Born charges with their ground state (36 atoms, 24 k-points, further k-points of its own for the field's response): 80 s on 16 vCPUs (AMD EPYC)."]}}